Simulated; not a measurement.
{"material": "amorphous Ta₅₃W₂₄Si₂₃ oxide", "family": "optical oxide films and glasses", "design": {"base": "Ta", "second": "W", "second_percent": 24, "third": "Si", "third_percent": 23, "fourth": null, "fourth_percent": 0}, "nominal_atomic_percent": {"O": 71.47, "Si": 6.56, "Ta": 15.12, "W": 6.85}, "method": "One cell of this glass, which learned potentials quenched from the melt and DFT then relaxed. One cell's values scatter about the glass's. Springs kept the hot anions from pairing. So fast a quench leaves more disorder than a real glass has, and the composition may really crystallise or unmix. VASP then calculated the cells in r²SCAN+rVV10 at one k-point, without spin. A cell counts as relaxed if no force is over 0.15 eV/Å. A learned potential proposes how the ions follow a strain or a field, and directions in which it slides are pinned. That can leave one cell's modulus a fifth too high. The moduli are Voigt's averages, an upper bound. Neighbours are counted within 1.32 times the cation's usual distance to its three nearest anions, and their means are over the cations. The mean bond length averages each kind of bond's median. The formation energy is from the elements' crystals and molecules, whose runs had their own cutoff and k-meshes, with no correction. The electrons' responses are plain r²SCAN's. The spectrum is of independent electrons on a finer mesh, with the empty bands raised by HSE06's shift. Tauc's line is fitted where α is 30,000 to 200,000 per cm, and no gap is given where it ends well below the cells' lowest transitions. The index is at 633 nm, from ε∞ in a finite field, with that spectrum's dispersion.", "check_against_measurements": {"summary": "Against measurements on dense films and bulk glasses of oxides and oxynitrides, this method's mean error, and its root-mean-square error in a change, were: density 1% low and 5% (45 cases); Young's modulus 18% low and 21% (29 cases); index 1% high and 3% (34 cases); dielectric constant κ 3% low and 37% (76 cases); Tauc gap 13% low and 23% (31 cases, and 1 with no value). Over amorphous materials of all sorts, they were 1% high and 2% for 50 bond lengths, and 1% high and 13% for 53 coordination numbers. No formation energy or thermal conductivity was compared.", "properties": {"density": {"bar": "met", "least_change_taken_as_resolved": "12%"}, "Young's modulus": {"bar": "missed, with an error in a change of 21% (23% among films), against a bar of 11% and 64% for predicting no change", "least_change_taken_as_resolved": "26%"}, "refractive index": {"bar": "missed, with an error in a change of 4.1% among films, against a bar of 3.5% and 19% for predicting no change", "least_change_taken_as_resolved": "7%"}, "dielectric constant κ": {"bar": "missed, with an error in a change of 37% (45% among films), against a bar of 15% and 90% for predicting no change", "least_change_taken_as_resolved": "57%"}, "Tauc gap": {"bar": "missed, with an error in a change of 23%, against a bar of 9% and 39% for predicting no change", "least_change_taken_as_resolved": "26%"}, "mean bond length": {"bar": "missed, with an error in a change of 2.7% among films, against a bar of 2% and 22% for predicting no change", "least_change_taken_as_resolved": "4%"}, "mean coordination number": {"bar": "missed, with an error in a change of 13% (15% among films), against a bar of 10% and 69% for predicting no change", "least_change_taken_as_resolved": "17%"}}}, "atoms_in_the_cell": {"O": 73, "Si": 6, "Ta": 16, "W": 7}, "density_g_per_cm3": 6.179, "youngs_modulus_gpa": 73.356, "mean_coordination": 5.0, "mean_bond_length_angstrom": 1.857, "formation_energy_ev_per_atom": -2.772, "static_dielectric_constant": 13.403, "refractive_index": 1.968, "tauc_gap_ev": 4.272, "bulk_modulus_gpa": 47.288, "shear_modulus_gpa": 29.544, "electronic_dielectric_constant": 3.704, "hse06_gap_between_levels_at_gamma_ev": 4.088, "failures": [], "structure_from_the_learned_potential": {"cubic_cell_side_angstrom": 11.476, "positions_angstrom": {"O": [[0.15, 11.129, 1.004], [10.774, 3.772, 1.441], [2.51, 11.167, 8.204], [10.158, 5.881, 0.075], [7.489, 1.237, 10.211], [9.711, 4.119, 6.15], [6.133, 7.358, 10.875], [4.334, 9.349, 11.396], [6.541, 8.849, 1.884], [2.234, 6.467, 7.241], [9.521, 11.15, 10.833], [1.595, 9.829, 2.843], [2.269, 8.503, 9.899], [8.691, 0.661, 6.522], [1.752, 2.487, 7.194], [8.63, 3.782, 11.237], [10.775, 10.671, 6.15], [0.546, 2.762, 4.005], [4.272, 9.269, 8.522], [1.926, 7.143, 4.232], [1.401, 9.225, 6.517], [11.025, 11.47, 3.498], [3.993, 3.644, 2.21], [1.995, 0.824, 2.55], [4.088, 5.591, 3.912], [10.737, 2.15, 7.623], [6.686, 4.635, 8.899], [1.315, 6.162, 9.879], [7.454, 0.175, 1.037], [11.236, 10.024, 8.908], [3.881, 8.122, 2.429], [8.84, 4.307, 3.672], [7.375, 3.211, 6.18], [8.441, 2.818, 8.465], [6.224, 10.656, 7.237], [11.295, 8.126, 10.9], [4.612, 2.723, 8.336], [3.967, 5.279, 9.301], [9.115, 8.866, 7.111], [5.248, 0.859, 2.608], [2.355, 2.763, 9.764], [8.12, 6.395, 6.229], [8.712, 8.244, 0.094], [10.825, 7.776, 5.484], [4.379, 0.215, 9.93], [8.972, 7.026, 3.806], [11.074, 3.702, 10.245], [2.216, 4.534, 5.424], [6.482, 3.202, 2.638], [0.189, 1.216, 9.842], [7.222, 10.082, 10.265], [1.809, 0.525, 5.488], [9.041, 7.18, 9.463], [4.057, 10.247, 5.965], [9.785, 1.98, 4.844], [7.776, 0.451, 3.99], [6.478, 5.181, 4.279], [1.944, 7.333, 0.781], [5.607, 3.009, 10.746], [3.504, 1.746, 0.553], [9.042, 2.058, 2.321], [6.635, 8.655, 5.541], [11.157, 5.204, 3.826], [11.445, 7.361, 8.016], [3.467, 2.266, 4.376], [8.979, 9.665, 4.428], [4.646, 5.119, 6.564], [4.297, 7.727, 6.075], [0.515, 4.652, 8.011], [6.581, 8.141, 8.217], [11.438, 7.738, 2.481], [5.626, 6.009, 1.657], [1.95, 10.815, 10.714]], "Si": [[1.336, 7.505, 10.76], [1.018, 6.15, 8.263], [7.933, 11.364, 10.988], [0.783, 11.229, 2.476], [10.228, 4.261, 11.47], [9.858, 7.326, 10.904]], "Ta": [[4.008, 2.025, 10.272], [1.898, 2.738, 5.314], [7.48, 8.224, 9.976], [10.289, 3.222, 3.224], [5.305, 7.964, 1.107], [11.026, 9.087, 7.312], [7.257, 1.357, 2.52], [0.684, 2.912, 8.783], [2.026, 8.051, 2.578], [11.409, 11.083, 10.559], [3.22, 6.291, 5.622], [8.035, 4.742, 5.344], [9.638, 11.417, 4.845], [3.661, 1.761, 2.499], [7.411, 3.108, 10.009], [8.414, 8.192, 5.502]], "W": [[3.419, 10.016, 9.99], [2.435, 10.706, 6.511], [5.509, 9.129, 7.032], [9.154, 2.404, 6.778], [5.343, 4.749, 2.897], [4.991, 4.472, 8.209], [10.759, 6.909, 3.907]]}}, "structure_relaxed_by_dft": {"cubic_cell_side_angstrom": 11.404, "positions_angstrom": {"O": [[0.102, 11.004, 1.012], [10.728, 3.728, 1.437], [2.454, 11.096, 8.177], [10.139, 5.889, 0.134], [7.358, 1.268, 10.173], [9.663, 4.086, 6.132], [6.109, 7.311, 10.804], [4.334, 9.322, 11.348], [6.551, 8.786, 1.891], [2.222, 6.44, 7.214], [9.429, 11.123, 10.708], [1.565, 9.76, 2.862], [2.302, 8.43, 9.774], [8.634, 0.614, 6.522], [1.811, 2.456, 7.194], [8.562, 3.829, 11.213], [10.727, 10.589, 6.088], [0.541, 2.714, 4.008], [4.282, 9.256, 8.451], [1.807, 7.078, 4.217], [1.41, 9.123, 6.471], [10.935, 0.032, 3.479], [3.91, 3.635, 2.189], [1.957, 0.824, 2.522], [4.034, 5.599, 3.865], [10.71, 2.086, 7.555], [6.697, 4.673, 8.818], [1.298, 6.096, 9.831], [7.384, 0.117, 1.029], [11.165, 9.964, 8.838], [3.878, 8.082, 2.465], [8.766, 4.254, 3.631], [7.323, 3.159, 6.152], [8.437, 2.807, 8.453], [6.229, 10.622, 7.143], [11.264, 8.123, 10.826], [4.609, 2.726, 8.264], [3.959, 5.294, 9.256], [9.017, 8.824, 7.081], [5.189, 0.784, 2.614], [2.348, 2.834, 9.742], [8.043, 6.352, 6.219], [8.687, 8.283, 0.064], [10.738, 7.729, 5.477], [4.36, 0.245, 9.846], [8.961, 6.91, 3.796], [10.978, 3.697, 10.173], [2.196, 4.515, 5.406], [6.413, 3.151, 2.594], [0.234, 1.214, 9.818], [7.137, 10.02, 10.149], [1.758, 0.528, 5.444], [9.003, 7.083, 9.422], [4.032, 10.236, 5.92], [9.686, 1.952, 4.832], [7.682, 0.401, 4.0], [6.413, 5.107, 4.271], [1.998, 7.294, 0.752], [5.548, 3.107, 10.683], [3.522, 1.725, 0.553], [8.968, 1.997, 2.301], [6.599, 8.616, 5.434], [11.11, 5.124, 3.822], [11.345, 7.295, 7.982], [3.489, 2.256, 4.388], [8.961, 9.558, 4.339], [4.63, 5.131, 6.511], [4.252, 7.73, 5.99], [0.489, 4.606, 7.921], [6.531, 8.068, 8.108], [11.371, 7.646, 2.41], [5.59, 5.974, 1.637], [1.932, 10.707, 10.691]], "Si": [[1.366, 7.467, 10.669], [0.997, 6.093, 8.217], [7.836, 11.296, 10.888], [0.754, 11.146, 2.469], [10.166, 4.269, 0.015], [9.821, 7.317, 10.851]], "Ta": [[3.997, 2.062, 10.203], [1.902, 2.703, 5.311], [7.439, 8.163, 9.863], [10.215, 3.165, 3.204], [5.292, 7.934, 1.108], [10.937, 9.01, 7.249], [7.177, 1.296, 2.506], [0.681, 2.887, 8.748], [2.023, 7.992, 2.556], [11.317, 10.993, 10.497], [3.182, 6.266, 5.582], [7.987, 4.704, 5.322], [9.54, 11.323, 4.811], [3.628, 1.734, 2.5], [7.37, 3.145, 9.962], [8.375, 8.11, 5.441]], "W": [[3.415, 9.975, 9.925], [2.394, 10.641, 6.475], [5.492, 9.097, 6.939], [9.097, 2.363, 6.755], [5.282, 4.709, 2.871], [4.987, 4.486, 8.159], [10.763, 6.841, 3.891]]}}, "run_times": ["melt and quench on the learned potential PET-MAD-S 1.6 (with VASP's single points, to correct its pressure), 6 runs (98 to 102 atoms): 7,112 to 13,125 s each on 4 vCPUs (AMD EPYC, Intel Xeon).", "r²SCAN+rVV10 relaxation in VASP, 6 runs (98 to 102 atoms): 431 to 3,355 s each on 16 vCPUs (AMD EPYC, Intel Xeon).", "r²SCAN response to a field in VASP, 4 runs (98 to 102 atoms): 2,924 to 4,131 s each on 16 vCPUs (AMD EPYC).", "r²SCAN+rVV10 force constants in VASP, 4 runs (98 to 102 atoms): 646 to 1,448 s each on 16 vCPUs (AMD EPYC, Intel Xeon).", "r²SCAN+rVV10 elastic constants in VASP, 6 runs (98 to 102 atoms): 1,119 to 1,983 s each on 16 vCPUs (AMD EPYC, Intel Xeon).", "HSE06 levels in VASP, 4 runs (98 to 102 atoms): 333 to 467 s each on 16 vCPUs (AMD EPYC, Intel Xeon).", "r²SCAN optical spectrum in VASP, 4 runs (98 to 102 atoms): 645 to 1,363 s each on 16 vCPUs (AMD EPYC, Intel Xeon).", "r²SCAN response to a field in VASP (again, by damped steps, as the Born charges had missed their sum rule), 2 runs (98 to 101 atoms): 4,200 to 6,031 s each on 16 vCPUs (AMD EPYC)."]}